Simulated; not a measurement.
{"formula": "Co5Ga3", "space_group": "Cmmm", "property": "Raman spectrum", "method": {"name": "harmonic modes at Γ, from force constants by displacements in r²SCAN", "program": "The DFT code, with our own scripts for the modes and their symmetries", "known_error": "In our tests on 8 metals, half of 23 measured Raman lines were met within 2.1%, but three were 13 to 15% off."}, "notes": ["The lines' areas aren't calculated.", "Scattering by magnons is left out.", "The k-points can move a metal's low modes far: in our tests a denser mesh raised one by half in one metal, and made a large imaginary one real in another.", "The remaining notes are on the crystal's structure and ground state.", "r²SCAN puts the magnetic metals Cr, Fe and Co too low in energy beside many of their compounds, so one that has been made can seem unstable, most of all where that element is among its competing phases.", "r²SCAN can give a metal moments that are too large, or that the real one lacks, and can choose the wrong order."], "caution": "Some of these results are doubtful; see the notes after them.", "structure": {"cell": {"a": 5.695, "b": 8.074, "c": 4.028}, "sites": [["Co", "2a", 0, 0, 0], ["Co", "4e", 0.25, 0.25, 0], ["Co", "4h", 0.2449, 0, 0.5], ["Ga", "2b", 0.5, 0, 0], ["Ga", "4j", 0, 0.2472, 0.5]], "relaxed_in": "r²SCAN", "starting_structure": "a calculated one from the Alexandria database"}, "values": {"lines_allowed_by_symmetry": 6, "strongest_line_cm-1": null, "strongest_line_percent_of_area": null, "strongest_line_efficiency_1e-9_per_cm_per_sr": null, "total_efficiency_1e-9_per_cm_per_sr": null, "lines": [{"frequency_cm-1": 139, "symmetry": "Ag", "kinetic_energy_and_motion": "Ga 67%, Co 33%"}, {"frequency_cm-1": 169, "symmetry": "B1g", "kinetic_energy_and_motion": "Co 51%, Ga 49%"}, {"frequency_cm-1": 197, "symmetry": "B3g", "kinetic_energy_and_motion": "Ga 100%"}, {"frequency_cm-1": 200, "symmetry": "B2g", "kinetic_energy_and_motion": "Co 100%"}, {"frequency_cm-1": 269, "symmetry": "Ag", "kinetic_energy_and_motion": "Co 67%, Ga 33%"}, {"frequency_cm-1": 272, "symmetry": "B1g", "kinetic_energy_and_motion": "Ga 51%, Co 49%"}], "optical_modes_by_where_symmetry_allows_them": {"Raman": "2Ag + 2B1g + B2g + B3g", "infrared": "4B1u + 5B2u + 5B3u", "neither Raman nor infrared": "Au"}}, "ground_state": {"method": "r²SCAN", "program": "dft", "energy_above_hull_meV_per_atom": 4, "magnetic_order": "ferromagnetic"}, "notes_on_the_results": {"notes": ["In r²SCAN the crystal has no gap, so any laser would be in resonance.", "A separate calculation of its harmonic spectrum, by frozen waves, found no imaginary mode at its own wavevectors."]}, "run_times": {"this_property": ["r²SCAN finite-difference Γ-point phonons with their ground state (8 atoms, 864 k-points, spin-polarised): 18 min on 16 vCPUs (Intel Xeon)."]}}